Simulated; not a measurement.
{"formula": "PtS2", "space_group": "P-3m1", "property": "relaxed structure and ground state", "method": {"name": "OFR2", "program": "VASP 6.6.1", "in_general": "The crystal is relaxed with density functional theory in VASP, a plane-wave PAW code, using OFR2, a meta-GGA functional that takes the density's Laplacian in place of the orbitals' kinetic energy, with spin. DFT starts from a learned potential's guess (PET-MAD or PET-OMat) where that lies near the starting structure, and from the starting structure too where the guess goes far. A few collinear magnetic orders are tried wherever a moment survives, and the relaxation keeps the starting symmetry unless such an order lowers it. All this is at 0 K, for perfectly ordered crystals, without zero-point energy, spin–orbit coupling, a Hubbard U or long-range dispersion forces. VASP gives the energies, forces and stresses, and our own optimiser moves the atoms and the cell, with the stress corrected for the finite cutoff. In our tests 14 of 17 magnets with up to four atoms gave a result, for 4 to 38 core-hours each, and most larger ones hadn't after three hours on 16 CPUs. Its stress missed its energy's slope by enough to move the volumes of elemental H, Mn and Fe by 4 to 5%, and its forces on Zr were noisy by up to 0.08 eV/Å. Two elements that it doesn't take here converged in it to energies that seem too low by over 0.1 eV per atom, and a compound could do the same.", "caveats": ["In our tests this functional took one or more elements, which it isn't run on, to energies that seem too low by over 0.1 eV per atom. A compound could do the same."]}, "structure": {"cell": {"a": 3.55, "c": 5.289}, "sites": [["Pt", "1a", 0, 0, 0], ["S", "2d", "1/3", "2/3", 0.2316]], "relaxed_in": "OFR2", "starting_structure": "a measured one from the Crystallography Open Database", "before_relaxation": {"space_group": "P-3m1", "cell": {"a": 3.537, "c": 5.019}, "sites": [["Pt", "1a", 0, 0, 0], ["S", "2d", "1/3", "2/3", 0.25]]}}, "values": {"volume_Å3_per_atom": 19.24, "density_g_per_cm3": 7.46, "formation_energy_eV_per_atom": -0.436, "band_gap_eV": 0.84, "least_direct_gap_eV": 1.03, "magnetic_order": "none"}, "measured": ["Measured at an unlisted temperature: a = 3.537 Å and c = 5.019 Å (Zeitschrift für Physikalische Chemie, Abteilung B: Chemie der Elementarprozesse, Aufbau der Materie 2, 349, 1929; COD 1541044). Cells that old were often given in kX units, and so may be 0.2% too short. The relaxed volume is 6.2% larger. In the measured cell, the relaxed fractional coordinates put every atom within 0.10 Å of its measured place."], "notes_on_the_results": {"notes": ["Relaxed PtS₂: space group P-3m1, 3 atoms in the primitive cell, 19.24 Å³ per atom, 7.46 g/cm³", "Neighbours: Pt has 6 S at 2.39 Å [PtS₆ octahedron, angles 84 to 96°]. S has 3 Pt at 2.39 Å. The shortest Pt–Pt distance is 3.55 Å.", "The strongest bonds, judged by their lengths, form layers, and the shortest contact between those is S–S at 3.50 Å.", "Formation energy: −0.436 eV per atom, from fcc Pt (space group Fm-3m) and orthorhombic S₈ (space group Fddd).", "Magnetism: no moments survive from a start with parallel spins.", "Band gap (OFR2): 0.84 eV, indirect, from a point near k = (0, 0.18, 0.2) to a point near k = (0, 0.28, 0.31). At their nearest, the two edges' k-points lie 0.24 Å⁻¹ apart. The least direct gap is 1.03 eV, at a point near k = (0, 0.25, 0.28). Here k is in the reciprocal axes of the conventional cell."]}, "run_times": {"this_calculation": ["VASP, OFR2 single point (3 atoms, 100 k-points, spin-polarised, light settings): 26 s on 4 vCPUs (AMD EPYC).", "The learned potential PET-OMat, finite-difference Hessian to precondition DFT's relaxation, 2 runs (3 atoms): 8 to 10 s each on 4 vCPUs.", "VASP, OFR2 relaxation, 2 runs (3 atoms): 92 s (100 k-points, 4 steps) and 92 s (450 k-points, 3 steps) on 4 vCPUs.", "VASP, OFR2 single point with band energies (3 atoms, 240 k-points, bands at 216 k-points): 94 s on 4 vCPUs (Intel Xeon).", "Together these used 21 vCPU-minutes."]}}